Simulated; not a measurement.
{"material": "Ir(111) on B-ended VB₂(0001) (aluminium diboride structure)", "family": "metal films on borides", "design": {"metal": "Ir(111)", "substrate": "VB2(0001):B"}, "interface": "Ir(111) on B-ended VB₂(0001) (aluminium diboride structure)", "metal_structure": "fcc", "model": "A clean film on a clean face, at 0 K. It is strained to a common cell with at least six of its atoms to a layer, and never to a smaller one or a multiple of that, even where the two lattices match, so it usually meets the face at many different sites. The work of adhesion is the work to part them, or twice the metal's surface energy if that is less. The contact angle follows from it by the Young–Dupré equation.", "method": "r²SCAN+rVV10 with PAW at 450 eV, in the DFT code. The learned potential PET-MAD searched for the face's reconstruction and the film's placing, and DFT relaxed the lowest that it found, with the ceramic's lower half held and the film's outer layers rigid. There is no dipole correction. Each material's crystal and surface energy, and an insulator's band edges, were calculated once beforehand, and aren't among this design's timed runs.", "check_against_measurements": {"summary": "The work of adhesion was compared with published wetting, mostly read at second hand (Samsonov 1973, Passerone 2006 and 2007, and others). Nearly all is of liquid drops, whose works were divided by 0.78, the median ratio of the liquids' measured tensions to the calculated surface energies. On 18 pairs, changes were 1.21 J/m² off, against 1.36 for predicting none. All 18 were calculated to wet fully, though 13 were measured at over 90°, perhaps on oxidised faces. Each value is then twice the metal's surface energy, whatever the substrate. With one disputed pair, Cu on TiB₂, the method is no better than predicting no change. The height is unchecked. Those pairs are all on TiB₂, ZrB₂ and HfB₂, so the other borides are unchecked, as are films of Sb, Bi and compounds.", "properties": {"work of adhesion": {"bar": "missed, with an error in a change of 1.21 J/m² where at most 0.45 was allowed, and 55% of signs right where 80% were needed", "least_change_taken_as_resolved": "1.3 J/m²"}}}, "known_limit": "The work to part is the strained film's, while the metal's surface energy is the unstrained one. The contact angle, the cap on the work of adhesion and any interface energy therefore mix the two, and may be biased where the strain changes the film's area by over 5%, as it does in this cell. The size of that bias wasn't calculated.", "work_of_adhesion_J_per_m2": 4.33, "work_to_part_J_per_m2": 4.33, "work_to_part_before_sides_relax_J_per_m2": 4.57, "work_to_part_by_PET_MAD_J_per_m2": 3.61, "contact_angle_degrees": 61, "metal_surface_energy_J_per_m2": 2.91, "ceramic_surface_energy_mean_of_both_faces_J_per_m2": 3.79, "first_layer_above_highest_ceramic_atom_angstrom": 1.87, "first_layer_to_nearest_ceramic_atom": {"Ir–B": {"least_angstrom": 2.14, "mean_angstrom": 2.18}, "Ir–V": {"least_angstrom": 3.57, "mean_angstrom": 3.73}}, "area_angstrom2": 54.0, "film_principal_strains": [-0.0296, -0.0296], "angle_as_laid_between_film_shortest_in_plane_bond_and_face_shortest_repeat_degrees": 19.1, "k_mesh": [4, 4, 1], "structure_relaxed_by_PET_MAD": {"cell_angstrom": [[-7.459, 2.584, 0.0], [-5.967, -5.167, 0.0], [0.0, 0.0, 27.121]], "elements": ["B", "B", "B", "B", "B", "B", "B", "B", "B", "B", "B", "B", "B", "B", "V", "V", "V", "V", "V", "V", "V", "B", "B", "B", "B", "B", "B", "B", "B", "B", "B", "B", "B", "B", "B", "V", "V", "V", "V", "V", "V", "V", "B", "B", "B", "B", "B", "B", "B", "B", "B", "B", "B", "B", "B", "B", "V", "V", "V", "V", "V", "V", "V", "Ir", "Ir", "Ir", "Ir", "Ir", "Ir", "Ir", "Ir", "Ir", "Ir", "Ir", "Ir", "Ir", "Ir", "Ir", "Ir", "Ir", "Ir", "Ir", "Ir", "Ir", "Ir", "Ir", "Ir", "Ir", "Ir", "Ir", "Ir", "Ir", "Ir", "Ir", "Ir", "Ir", "Ir", "Ir", "Ir"], "positions_angstrom": [[-4.484, 0.848, 12.786], [-8.954, -1.726, 12.994], [-7.448, -4.314, 12.93], [-5.952, -1.726, 12.792], [-11.945, -1.731, 12.933], [-2.99, -1.71, 12.789], [-7.458, 0.871, 12.932], [-8.972, -3.482, 12.923], [-7.42, -0.865, 12.919], [-5.949, -3.45, 12.803], [-4.476, -0.862, 12.986], [-10.462, -0.828, 12.914], [-1.498, -0.844, 12.807], [-5.979, 1.707, 12.804], [-10.426, -2.597, 11.4], [-8.968, -0.008, 11.402], [-7.456, -2.564, 11.401], [-5.978, 0.008, 11.357], [-4.478, -2.595, 11.356], [-2.974, 0.005, 11.356], [-7.461, 2.585, 11.351], [-4.474, 0.864, 9.861], [-8.951, -1.722, 9.872], [-7.46, -4.302, 9.866], [-5.971, -1.722, 9.862], [-11.931, -1.723, 9.866], [-2.983, -1.724, 9.862], [-7.462, 0.86, 9.866], [-8.949, -3.44, 9.869], [-7.464, -0.862, 9.869], [-5.969, -3.444, 9.862], [-4.476, -0.861, 9.866], [-10.439, -0.864, 9.869], [-1.492, -0.863, 9.862], [-5.965, 1.724, 9.862], [-10.442, -2.584, 8.37], [-8.95, -0.0, 8.37], [-7.459, -2.584, 8.37], [-5.967, 0.0, 8.37], [-4.475, -2.584, 8.37], [-2.983, 0.0, 8.37], [0.0, 0.0, 8.37], [-4.477, 0.862, 6.822], [-8.952, -1.722, 6.822], [-7.46, -4.306, 6.822], [-5.968, -1.722, 6.822], [-11.935, -1.722, 6.822], [-2.985, -1.722, 6.822], [-7.46, 0.862, 6.822], [-8.952, -3.444, 6.821], [-7.46, -0.861, 6.821], [-5.968, -3.444, 6.821], [-4.476, -0.861, 6.821], [-10.443, -0.861, 6.821], [-1.493, -0.861, 6.821], [-5.968, 1.723, 6.821], [-10.444, -2.583, 5.5], [-8.952, 0.001, 5.5], [-7.461, -2.583, 5.5], [-5.969, 0.001, 5.5], [-4.477, -2.583, 5.5], [-2.985, 0.001, 5.5], [-5.969, -5.167, 5.5], [-19.393, -3.76, 14.861], [-17.442, -1.983, 14.855], [-21.421, -5.485, 14.85], [-16.879, -4.558, 14.859], [-14.918, -2.866, 14.901], [-18.907, -6.305, 14.899], [-21.829, -2.868, 14.845], [-19.89, -1.132, 14.899], [-23.893, -4.532, 14.846], [-20.887, -4.015, 17.176], [-18.903, -2.29, 17.183], [-22.886, -5.73, 17.175], [-18.397, -4.87, 17.184], [-16.416, -3.142, 17.183], [-20.389, -6.588, 17.188], [-23.37, -3.142, 17.176], [-21.39, -1.424, 17.188], [-25.362, -4.875, 17.187], [-22.38, -4.295, 19.408], [-20.391, -2.573, 19.408], [-18.402, -0.85, 19.408], [-19.894, -5.156, 19.408], [-17.905, -3.434, 19.408], [-15.916, -1.711, 19.408], [-17.408, -6.018, 19.408], [-15.419, -4.295, 19.408], [-13.43, -2.573, 19.408], [-19.397, -3.721, 21.621], [-17.408, -1.998, 21.621], [-21.386, -5.443, 21.621], [-16.911, -4.582, 21.621], [-14.922, -2.86, 21.621], [-18.9, -6.305, 21.621], [-21.883, -2.86, 21.621], [-19.894, -1.137, 21.621], [-23.872, -4.582, 21.621]]}, "structure_relaxed_by_DFT": {"cell_angstrom": [[-7.459, 2.584, 0.0], [-5.967, -5.167, 0.0], [0.0, 0.0, 27.121]], "elements": ["B", "B", "B", "B", "B", "B", "B", "B", "B", "B", "B", "B", "B", "B", "V", "V", "V", "V", "V", "V", "V", "B", "B", "B", "B", "B", "B", "B", "B", "B", "B", "B", "B", "B", "B", "V", "V", "V", "V", "V", "V", "V", "B", "B", "B", "B", "B", "B", "B", "B", "B", "B", "B", "B", "B", "B", "V", "V", "V", "V", "V", "V", "V", "Ir", "Ir", "Ir", "Ir", "Ir", "Ir", "Ir", "Ir", "Ir", "Ir", "Ir", "Ir", "Ir", "Ir", "Ir", "Ir", "Ir", "Ir", "Ir", "Ir", "Ir", "Ir", "Ir", "Ir", "Ir", "Ir", "Ir", "Ir", "Ir", "Ir", "Ir", "Ir", "Ir", "Ir", "Ir", "Ir"], "positions_angstrom": [[-4.466, 0.843, 12.786], [-8.95, -1.721, 13.019], [-7.439, -4.296, 12.954], [-5.953, -1.702, 12.785], [-11.937, -1.741, 12.954], [-3.005, -1.717, 12.786], [-7.473, 0.876, 12.952], [-8.959, -3.467, 12.923], [-7.432, -0.856, 12.926], [-5.933, -3.442, 12.814], [-4.475, -0.858, 13.02], [-10.459, -0.84, 12.926], [-1.508, -0.832, 12.817], [-5.982, 1.696, 12.815], [-10.416, -2.603, 11.375], [-8.98, -0.009, 11.378], [-7.451, -2.551, 11.375], [-5.986, 0.014, 11.342], [-4.474, -2.604, 11.343], [-2.963, 0.013, 11.343], [-7.459, 2.585, 11.336], [-4.472, 0.865, 9.86], [-8.95, -1.722, 9.866], [-7.458, -4.302, 9.865], [-5.97, -1.721, 9.86], [-11.931, -1.723, 9.866], [-2.982, -1.726, 9.86], [-7.461, 0.861, 9.865], [-8.949, -3.44, 9.864], [-7.463, -0.861, 9.864], [-5.967, -3.443, 9.86], [-4.475, -0.86, 9.87], [-10.439, -0.864, 9.865], [-1.492, -0.862, 9.86], [-5.966, 1.723, 9.86], [-10.442, -2.584, 8.37], [-8.95, 0.0, 8.37], [-7.459, -2.584, 8.37], [-5.967, 0.0, 8.37], [-4.475, -2.584, 8.37], [-2.983, 0.0, 8.37], [0.0, 0.0, 8.37], [-4.477, 0.862, 6.822], [-8.952, -1.722, 6.822], [-7.46, -4.306, 6.822], [-5.968, -1.722, 6.822], [-11.935, -1.722, 6.822], [-2.985, -1.722, 6.822], [-7.46, 0.862, 6.822], [-8.952, -3.444, 6.821], [-7.46, -0.861, 6.821], [-5.968, -3.444, 6.821], [-4.476, -0.861, 6.821], [-10.443, -0.861, 6.821], [-1.493, -0.861, 6.821], [-5.968, 1.723, 6.821], [-10.444, -2.583, 5.5], [-8.952, 0.001, 5.5], [-7.461, -2.583, 5.5], [-5.969, 0.001, 5.5], [-4.477, -2.583, 5.5], [-2.985, 0.001, 5.5], [-5.969, -5.167, 5.5], [-19.383, -3.778, 14.869], [-17.457, -1.988, 14.872], [-21.435, -5.513, 14.877], [-16.872, -4.55, 14.869], [-14.912, -2.879, 14.92], [-18.914, -6.309, 14.919], [-21.8, -2.875, 14.88], [-19.884, -1.129, 14.919], [-23.901, -4.511, 14.884], [-20.892, -4.019, 17.162], [-18.902, -2.293, 17.177], [-22.886, -5.733, 17.165], [-18.405, -4.873, 17.177], [-16.419, -3.151, 17.176], [-20.397, -6.592, 17.173], [-23.375, -3.148, 17.164], [-21.393, -1.433, 17.174], [-25.362, -4.876, 17.174], [-22.381, -4.299, 19.4], [-20.392, -2.577, 19.4], [-18.403, -0.854, 19.4], [-19.895, -5.16, 19.4], [-17.906, -3.438, 19.4], [-15.917, -1.715, 19.4], [-17.409, -6.022, 19.4], [-15.42, -4.299, 19.4], [-13.431, -2.577, 19.4], [-19.398, -3.725, 21.614], [-17.409, -2.002, 21.614], [-21.387, -5.447, 21.614], [-16.912, -4.586, 21.614], [-14.923, -2.864, 21.614], [-18.901, -6.309, 21.614], [-21.884, -2.864, 21.614], [-19.895, -1.141, 21.614], [-23.873, -4.586, 21.614]]}, "run_times": ["search of a film's placings with PET-MAD (99 atoms): 45 s on 16 vCPUs (Intel Xeon).", "r²SCAN+rVV10 relaxation of a slab, 5 runs (36 to 99 atoms): 27 to 416 s each on 16 vCPUs (AMD EPYC)."]}